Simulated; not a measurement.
{"formula": "CsTlOsO4", "space_group": "I-4", "property": "spin–orbit splittings at the band edges", "method": {"name": "r²SCAN with spin–orbit coupling", "program": "dft", "known_error": "In our tests on 11 semiconductors with no atom heavier than tellurium, r²SCAN's split-off energies were typically 5% under the measured ones (in Carrier and Wei, arXiv:cond-mat/0403409), while its gaps are usually too narrow, and its spin splittings have had only one test against measurement (Sakano et al., arXiv:1205.3005)."}, "notes": ["The bands, and so the gap, were made self-consistent with spin–orbit coupling, with no atom moved.", "Coordinates of k are in the reciprocal axes of the conventional cell.", "The remaining notes are on the crystal's structure and ground state.", "The gap in r²SCAN+rVV10 is typically 20 to 30% too narrow, by our tests."], "caution": "Some of these results are doubtful; see the notes after them.", "values": {"r²SCAN_gap_without_the_coupling_eV": 1.55, "r²SCAN_gap_with_the_coupling_eV": 1.48, "valence_top_at": "near k = (0.04, 0.12, 0)", "conduction_bottom_at": "near k = (0.04, 0.12, 0)", "valence_spin_splitting_meV": 12, "valence_spin_splitting_coefficient_α_eV_Å": "under 0.05", "conduction_spin_splitting_meV": 59, "conduction_spin_splitting_coefficient_α_eV_Å": 0.23}, "structure": {"cell": {"a": 6.604, "c": 8.042}, "sites": [["Cs", "2a", 0, 0, 0], ["Tl", "2b", 0, 0, 0.5], ["Os", "2c", 0, 0.5, 0.25], ["O", "8g", 0.1599, 0.2994, 0.3165]], "relaxed_in": "r²SCAN+rVV10", "starting_structure": "a calculated one from the Alexandria database"}, "ground_state": {"method": "r²SCAN+rVV10", "program": "dft", "energy_above_hull_meV_per_atom": 139, "magnetic_order": "none"}, "notes_on_the_results": {"notes": ["r²SCAN's gap with the coupling, 1.48 eV, is well under HSE06's with spin–orbit coupling, 2.53, which can make the spin splittings many times too large.", "Without the coupling, the conduction edge at Γ has three levels within 617 meV. With it, the second pair of levels there lies 665 meV higher than the first, and the third 835 meV higher. The closest fit to one threefold level has a split-off energy of 432 meV. That doesn't count as a value, since levels so far apart may be unrelated, and fit by chance.", "Without the coupling, the valence edge isn't a threefold level that lies clear of the other bands, so it gets no split-off energy.", "Spins at the valence edge: the band's two branches lie 12 meV apart. The edge lies 0.125 Å⁻¹ from Γ, where time reversal makes them meet, and 3.9 meV higher than the band there. Near Γ they have no splitting that is linear in k, or one with a coefficient under 0.05 eV Å. The fit gives about 0.049, which is too small to be resolved here.", "Spins at the conduction edge: the band's two branches lie 59 meV apart. The edge lies 0.125 Å⁻¹ from Γ, where time reversal makes them meet, and 13 meV lower than the band there. Near Γ they part by 2αk, with a linear coefficient α of 0.23 eV Å across [0 0 1] and next to nothing along it. The spins turn the opposite way to k as k goes round the point, in Dresselhaus's pattern. Their component along any one axis makes up at most 50% of their squared length, with each direction of k weighted by its splitting squared. Rashba's pattern makes up 0% of the spins' squared length, with the same weights."]}, "run_times": {"this_property": ["r²SCAN single point, 2 runs (7 atoms): 5 s (4×4×4 k-mesh) and 8 s (6×6×6 k-mesh) on 4 vCPUs (AMD EPYC).", "r²SCAN single point with band energies, 2 runs (7 atoms, 4×4×4 k-mesh): 10 s (bands at 3 k-points) and 22 s (bands at 75 k-points) on 4 vCPUs (Intel Xeon).", "r²SCAN+SOC single point with band energies (7 atoms, 4×4×4 k-mesh, with a search for the band edges over many further k-points): 12 s on 16 vCPUs (Intel Xeon).", "Together these used 6.2 vCPU-minutes."]}}